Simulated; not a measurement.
{"material": "I4/mmm In(110) on Imm2 SrSi₆N₈(100)", "family": "metals on semiconductors and insulators", "design": {"substrate": "SrSi6N8", "film": "In", "fit": 1}, "method": "One abrupt interface between two stoichiometric slabs in vacuum, at 0 K, with the film strained to the substrate. Indices are on the axes of each space group's standard setting. Each crystal was relaxed beforehand in r²SCAN+rVV10 in VASP. The learned potential PET-MAD ranked its faces and endings, and with D3 chose the arrangement, and but for magnetic metals and some other magnets set the film's thinning and inner displacements and each slab's far face, which DFT holds as they are. r²SCAN+rVV10 in our DFT code (PAW, 480 eV, dipole correction) relaxed up to 6 Å on each side of the interface, and the same atoms of each slab alone, for up to three pairs of endings. The values are those of the pair with the highest work of separation less the cost of its two cuts, which is the potential's less what the bare slabs gain in DFT. Band edges are those of the unstrained bulk crystals in HSE06, plus any spin–orbit shift from r²SCAN in VASP, lined up by the atoms' potentials in each slab's middle, and followed to the interface along any field there.", "check_against_measurements": {"summary": "The barriers were compared with published measurements on 249 pairs, whatever face was measured and with a pair's two barriers related by its measured gap, and were 0.45 eV off for electrons and 0.53 for holes (root mean square), with the largest misses on wide gaps. Their differences between two substrates under one metal beat predicting none, though for electrons only narrowly without the gaps of over 5 eV, but those between two metals on one substrate didn't: they were 0.44 eV off against 0.38, though 70% of those measured at 0.2 eV or more had the right sign. The works were compared with those of 62 pairs, mostly from liquid drops on ceramics or glass and then raised by 28% (the median by which the solid metals' calculated surface energies exceed their liquids' measured surface tensions), and were 0.76 J/m² too high on average, most of all on nitrides, SiC and diamond, and their differences were worse than predicting none (1.04 against 0.54 J/m²). The dipole is unchecked. Where two metals' barriers were calculated to differ by 0.65 eV or more, the measured difference was typically a third of that, so a ranking of metals is the calculation's, and may not hold in real contacts. The 25 electron barriers that were calculated at 0.6 eV or less, with 1.5 eV or more for holes, were 0.5 eV too low on average. About a fifth of the library was added after this comparison: most of its magnets, ordered alloys and semimetals, every crystal of over 24 atoms, and those with Pr, Nd or a noble gas. Eleven electron barriers with those metals, seven of them Cr's, were then 0.77 eV off, or 0.43 without Cr on BN, which was 2.2 eV too low. Three more were stopped unfinished.", "properties": {"electron barrier": {"bar": "missed, with an error in a change of substrate of 0.63 eV, against a bar of 0.40 and 1.31 for predicting no change", "least_change_taken_as_resolved": "0.65 eV"}, "hole barrier": {"bar": "missed, with an error in a change of substrate of 0.80 eV, against a bar of 0.40 and 1.71 for predicting no change", "least_change_taken_as_resolved": "0.8 eV"}}, "failed": {"a barrier's change between two metals on one substrate": "an error of 0.44 eV, against a bar of 0.40 and 0.38 for predicting no change", "work of separation": "an error in a change of 1.04 J/m², against a bar of 0.45 and 0.54 for predicting no change"}}, "warnings": ["Nothing tests how far the two crystals would react in time, or whether this interface could be grown. Other faces, endings or oxygen contents can give very different values."], "caution": "Some of these results are doubtful; see the notes after them.", "substrate": {"formula": "SrSi6N8", "space_group": "Imm2", "face": "(100)", "cells_in_the_ending": 1, "outer_planes_before_relaxing": "N, Si₂N₂ at 0.8 Å, SrSi₂N₂ at 2.3 Å (the cut goes through a plane of Si₂N₃, and leaves it partly filled, with N)", "on_the_relaxed_bare_face": "each element's outermost atom lies at a depth of 0.0 Å for N, 0.8 Å for Si and 2.4 Å for Sr", "hse06_gap_eV": 4.44, "r2scan_rvv10_gap_without_spin_orbit_coupling_eV": 3.67, "spin_orbit_coupling_included": true, "bare_ionisation_energy_eV": 7.42, "bare_electron_affinity_eV": 2.98}, "film": {"formula": "In", "space_group": "I4/mmm", "face": "(110)", "cells_in_the_ending": 1, "outer_planes_before_relaxing": "In, In at 2.3 Å", "note": "The lattice lengths are the unstrained crystal's, and the bare levels the strained film's.", "bare_work_function_eV": 4.11}, "fit": "4 cells of In(110) on 1 of SrSi₆N₈(100), with [001] along [001], in 44.6 Å² and 95 atoms; the film is strained by +1.8% and −0.9% in the plane and −0.7% along its normal", "values": {"electron_barrier_eV": 1.56, "hole_barrier_eV": 2.89, "work_of_separation_J_per_m2": 1.47, "shortest_distance_across_A": 2.18, "interface_dipole_eV": -0.42}, "standard_errors": {}, "definitions": {"electron_barrier_eV": "The substrate's conduction edge less the Fermi level.", "hole_barrier_eV": "The Fermi level less the substrate's valence edge.", "work_of_separation_J_per_m2": "The energy to part the interface into two relaxed slabs, with the film still strained.", "shortest_distance_across_A": "The shortest distance between an atom of the substrate and one of the film.", "interface_dipole_eV": "How far joining raises the film's levels against the substrate's, from where a common vacuum level puts them."}, "search": ["the learned potential PET-MAD, with D3's dispersion, relaxed 32 placings, and has a work of separation of 1.56 J/m² for this one", "SrSi₆N₈ ends, before relaxing and in one cell of its face, in N, Si₂N₂ at 0.8 Å, SrSi₂N₂ at 2.3 Å (the cut goes through a plane of Si₂N₃, and leaves it partly filled, with N)"], "other_endings": [], "bonding": "shortest distance across 2.18 Å (In–N, the film's atom first); contacts within 1.17 times their covalent radii and 0.7 Å of both atoms' shortest: In–N 9.0 per nm² at 2.18–2.42 Å, In–Si 4.5 per nm² at 2.60–2.65 Å", "structure": {"cell_A": [[4.807, 0.0, 0.0], [0.0, 9.268, 0.0], [0.0, 0.0, 44.8]], "symbols": "N Si Si N N Sr Si Si N N N N Si Si N N Si Si N N Sr Si Si N N N N Si Si N N Si Si N N Sr Si Si N N N N Si Si N N Si Si N N Sr Si Si N N N N Si Si N N Si Si N N Sr Si Si N N N N Si Si N In In In In In In In In In In In In In In In In In In In In", "substrate_atoms": 75, "positions_from_the_learned_potential_A": [[0.35, 4.64, 7.03], [4.59, 3.32, 7.83], [4.58, 5.95, 7.83], [3.15, 2.55, 7.85], [3.15, 6.73, 7.85], [4.74, 9.26, 9.49], [2.37, 5.91, 9.13], [2.37, 3.36, 9.13], [0.7, 6.42, 9.22], [0.7, 2.85, 9.22], [3.06, 6.45, 10.68], [3.06, 2.81, 10.67], [4.77, 6.13, 10.82], [4.76, 3.14, 10.82], [2.62, 9.27, 10.85], [0.31, 4.63, 11.48], [2.35, 7.76, 11.57], [2.35, 1.51, 11.57], [0.64, 7.45, 11.73], [0.64, 1.81, 11.72], [2.4, 4.63, 13.16], [4.72, 1.18, 13.16], [4.72, 8.09, 13.16], [3.05, 1.7, 13.16], [3.05, 7.57, 13.16], [0.65, 1.83, 14.59], [0.65, 7.44, 14.59], [2.35, 1.49, 14.76], [2.35, 7.78, 14.76], [0.27, 4.63, 14.8], [2.67, 0.0, 15.46], [4.75, 3.15, 15.49], [4.75, 6.12, 15.49], [3.05, 2.81, 15.66], [3.05, 6.46, 15.66], [4.81, 0.0, 17.09], [2.31, 5.81, 17.09], [2.31, 3.46, 17.09], [0.65, 6.34, 17.09], [0.65, 2.93, 17.09], [3.05, 6.46, 18.53], [3.05, 2.81, 18.53], [4.75, 6.12, 18.69], [4.75, 3.15, 18.69], [2.67, 0.0, 18.73], [0.27, 4.63, 19.39], [2.35, 7.78, 19.43], [2.35, 1.49, 19.43], [0.65, 7.44, 19.6], [0.65, 1.83, 19.6], [2.4, 4.63, 21.03], [4.72, 1.18, 21.03], [4.72, 8.09, 21.03], [3.05, 1.7, 21.03], [3.05, 7.57, 21.03], [0.64, 1.8, 22.49], [0.64, 7.42, 22.44], [2.35, 1.48, 22.62], [2.35, 7.75, 22.6], [0.28, 4.6, 22.75], [2.63, 9.25, 23.33], [4.75, 3.11, 23.42], [4.75, 6.11, 23.37], [3.05, 2.74, 23.59], [3.06, 6.46, 23.52], [0.16, 9.22, 24.55], [2.3, 5.82, 24.96], [2.29, 3.46, 24.99], [0.68, 6.47, 24.93], [0.66, 2.79, 25.03], [3.05, 6.3, 26.41], [3.04, 3.04, 26.49], [4.73, 6.2, 26.49], [4.75, 3.19, 26.6], [0.46, 4.72, 27.16], [0.65, 7.79, 37.77], [0.65, 0.84, 35.43], [0.65, 7.79, 33.12], [2.56, 2.2, 30.57], [2.81, 0.8, 27.25], [3.06, 0.84, 37.77], [3.06, 3.15, 35.43], [3.06, 0.84, 33.12], [4.27, 4.55, 30.43], [0.34, 1.75, 28.86], [0.65, 3.16, 37.77], [0.65, 5.47, 35.43], [0.65, 3.16, 33.12], [1.64, 6.5, 30.48], [2.48, 4.81, 28.0], [3.06, 5.47, 37.77], [3.06, 7.79, 35.43], [3.06, 5.48, 33.12], [3.8, 8.52, 30.59], [0.7, 8.12, 28.12]], "relaxed_positions_A": [[0.35, 4.64, 7.03], [4.59, 3.32, 7.83], [4.58, 5.95, 7.83], [3.15, 2.55, 7.85], [3.15, 6.73, 7.85], [4.74, 9.26, 9.49], [2.37, 5.91, 9.13], [2.37, 3.36, 9.13], [0.7, 6.42, 9.22], [0.7, 2.85, 9.22], [3.06, 6.45, 10.68], [3.06, 2.81, 10.67], [4.77, 6.13, 10.82], [4.76, 3.14, 10.82], [2.62, 9.27, 10.85], [0.31, 4.63, 11.48], [2.35, 7.76, 11.57], [2.35, 1.51, 11.57], [0.64, 7.45, 11.73], [0.64, 1.81, 11.72], [2.4, 4.63, 13.16], [4.72, 1.18, 13.16], [4.72, 8.09, 13.16], [3.05, 1.7, 13.16], [3.05, 7.57, 13.16], [0.65, 1.83, 14.59], [0.65, 7.44, 14.59], [2.35, 1.49, 14.76], [2.35, 7.78, 14.76], [0.27, 4.63, 14.8], [2.67, 0.0, 15.46], [4.75, 3.15, 15.49], [4.75, 6.12, 15.49], [3.05, 2.81, 15.66], [3.05, 6.46, 15.66], [4.81, 0.0, 17.09], [2.31, 5.81, 17.09], [2.31, 3.46, 17.09], [0.65, 6.34, 17.09], [0.65, 2.93, 17.09], [3.05, 6.46, 18.53], [3.05, 2.81, 18.53], [4.75, 6.12, 18.69], [4.75, 3.15, 18.69], [2.67, 0.0, 18.73], [0.27, 4.63, 19.39], [2.35, 7.78, 19.43], [2.35, 1.49, 19.43], [0.65, 7.44, 19.6], [0.65, 1.83, 19.6], [2.4, 4.63, 21.03], [4.72, 1.18, 21.03], [4.72, 8.09, 21.03], [3.05, 1.7, 21.03], [3.05, 7.57, 21.03], [0.64, 1.8, 22.47], [0.64, 7.42, 22.44], [2.35, 1.49, 22.64], [2.35, 7.75, 22.62], [0.27, 4.6, 22.72], [2.64, 9.25, 23.33], [4.75, 3.11, 23.43], [4.75, 6.11, 23.37], [3.06, 2.76, 23.58], [3.05, 6.45, 23.52], [0.15, 9.22, 24.62], [2.29, 5.81, 24.98], [2.29, 3.47, 25.0], [0.67, 6.46, 24.92], [0.66, 2.81, 25.02], [3.05, 6.28, 26.41], [3.05, 3.03, 26.48], [4.74, 6.24, 26.52], [4.77, 3.18, 26.64], [0.48, 4.74, 27.12], [0.58, 7.65, 37.67], [0.59, 0.7, 35.34], [0.59, 7.65, 33.03], [2.61, 2.23, 30.57], [2.83, 0.81, 27.33], [2.99, 0.7, 37.67], [2.99, 3.01, 35.34], [2.99, 0.7, 33.03], [4.34, 4.58, 30.43], [0.37, 1.81, 28.86], [0.58, 3.02, 37.67], [0.59, 5.33, 35.34], [0.59, 3.02, 33.03], [1.68, 6.57, 30.45], [2.46, 4.79, 28.04], [2.99, 5.33, 37.67], [2.99, 7.65, 35.34], [2.99, 5.34, 33.03], [3.87, 8.53, 30.52], [0.71, 8.16, 28.09]], "largest_force_eV_per_A": 0.073}, "notes_on_the_results": {"known_limit": "Against measurements of liquid metals on crystals with a gap, this method's works of separation did worse than predicting no change. They are those of ideal, clean faces, and can be many times the measured ones, above all on diamond, SiC and nitrides. Our DFT code often warns that a k-mesh, which is shifted off Γ, lacks the crystal's symmetry. For 107 bulk crystals with that warning, the HSE06 gaps were within 0.1 eV of VASP's. Its effect on the slabs is untested. ", "warnings": ["SrSi₆N₈'s bare levels, and so the dipole, are those of its partly filled plane, and may be far from a real surface's. So may the line-up, where the crystals hardly bond.", "The joined cell has rearranged, moving an atom of In in In by 3.8 Å, and another search could end elsewhere.", "The calculated cell of In differs in shape from its measured one by over 5%, so the fit and the strains may not be the real crystal's.", "In the joined cell, through much of the slab of In, some distances between neighbours have changed by about 0.6 Å beyond any strain, so it may no longer have the structure that is named."]}, "run_times": ["structure search with the learned potential PET-MAD and D3 (95 atoms): 390 s on 16 vCPUs (AMD EPYC).", "r²SCAN+rVV10 potentials and edges of a bulk crystal in our DFT code (15 atoms): 15 s on 16 vCPUs (Intel Xeon).", "HSE06 band edges of a bulk crystal in our DFT code (15 atoms): 12 s on 16 vCPUs (AMD EPYC).", "r²SCAN+rVV10 relaxation of a slab in our DFT code, 3 runs (20 to 95 atoms): 28 to 237 s each on 16 vCPUs (AMD EPYC).", "r²SCAN+rVV10 single point of a slab in our DFT code, 3 runs (20 to 95 atoms): 21 to 185 s each on 16 vCPUs (AMD EPYC, Intel Xeon)."]}